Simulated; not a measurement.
{"formula": "KP3O8", "space_group": "P-3", "property": "Bader charges", "method": {"name": "r²SCAN, with Bader's analysis of the density", "program": "our DFT code", "known_error": "In our tests on over 100 crystals, our DFT code's and VASP's mean charges of an element differed by 0.01 e in the median, and by about 0.3 e at most, in perchlorates, where our DFT code's match a calculation with all the electrons."}, "notes": ["A Bader charge is not an oxidation state: in a salt it's usually smaller, and in an alloy it also counts how the atoms share the space.", "Our own script averages the atoms' charges, and gives any maximum of the density on a bond between two like atoms of a non-metal or metalloid to those atoms.", "The remaining notes are on the crystal's structure and ground state.", "The gap in r²SCAN is typically 20 to 30% too narrow, by our tests."], "structure": {"cell": {"a": 4.516, "c": 8.42}, "sites": [["K", "1a", 0, 0, 0], ["P", "1b", 0, 0, 0.5], ["P", "2d", "1/3", "2/3", 0.3144], ["O", "2d", "1/3", "2/3", 0.139], ["O", "6g", 0.0425, 0.3214, 0.3818]], "relaxed_in": "r²SCAN", "starting_structure": "a calculated one from the Alexandria database"}, "values": {"mean_charges_e": {"K": 0.91, "P": 3.89, "O": -1.57}, "mean_basin_volumes_Å3": {"K": 21.0, "P": 2.6, "O": 14.5}}, "ground_state": {"method": "r²SCAN", "program": "our DFT code", "energy_above_hull_meV_per_atom": 11, "magnetic_order": "none"}, "notes_on_the_results": {"notes": ["The basins leave out 2% of the cell, where the density is under 0.001 electrons per bohr³."]}, "run_times": {"this_property": ["Our DFT code, r²SCAN single point with Bader charges (12 atoms, 320 k-points): 43 s on 4 vCPUs (Intel Xeon)."]}}